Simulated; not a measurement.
{"formula": "TiCuZn6", "space_group": "P4/mmm", "property": "relaxed structure and formation energy", "method": {"name": "r²SCAN", "program": "dft", "known_error": "On alloys and other crystals with few anions or none in our tests, it missed measured formation enthalpies by 0.05 eV per atom and volumes by 1.5% on average. Its competing phases and elements may have used any of our builds. Put on one zero, their energies agreed within 0.13 meV per atom in nine of ten, but about one magnetic run in fifty ended in another state."}, "notes": ["A learned potential took the relaxation's first steps, and DFT finished it. No distortion of lower symmetry was looked for, except any that an order of spins or orbitals brings, so the crystal may be unstable against one.", "The hull is built from a list of measured and predicted phases of these elements, in the same method. Most of those were relaxed by a learned potential and then loosely by DFT, which in a few left the potential's cell as it was.", "In our tests the cohesive energies of 22 transition metals missed by 0.4 eV per atom on average, and a compound carries its elements' errors in proportion.", "The states at the Fermi level are averaged over about 0.1 eV.", "A label such as Zn1 counts that element's sites, in the structure's order.", "The formation energy is relative to ω-Ti (lower in r²SCAN than its usual form), fcc Cu and hcp Zn.", "Our list of phases has no other structure of this formula, so none was compared."], "caution": "Some of these results are doubtful; see the notes after them.", "structure": {"cell": {"a": 4.028, "c": 6.844}, "sites": [["Ti", "1a", 0, 0, 0], ["Cu", "1b", 0, 0, 0.5], ["Zn", "1c", 0.5, 0.5, 0], ["Zn", "1d", 0.5, 0.5, 0.5], ["Zn", "4i", 0, 0.5, 0.2627]], "relaxed_in": "r²SCAN", "before_relaxation": {"source": "a calculated one from the Alexandria database", "space_group": "P4/mmm", "cell": {"a": 4.092, "c": 6.922}, "sites": [["Ti", "1a", 0, 0, 0], ["Cu", "1b", 0, 0, 0.5], ["Zn", "1c", 0.5, 0.5, 0], ["Zn", "1d", 0.5, 0.5, 0.5], ["Zn", "4i", 0, 0.5, 0.2618]]}}, "values": {"formation_energy_eV_per_atom": -0.129, "energy_above_hull_meV_per_atom": 33, "cohesive_energy_eV_per_atom": 2.31, "band_gap_eV": 0.0, "states_at_fermi_level_per_eV_per_atom": 0.31, "unenhanced_sommerfeld_coefficient_mJ_per_K2_per_mol_of_atoms": 0.74, "density_g_per_cm3": 7.53, "volume_Å3_per_atom": 13.88, "magnetic_order": "ferromagnetic", "kind_of_order_is_decided_in_this_method": true, "net_moment_μB_per_formula_unit": 0.3, "dimensions_of_bonding": 3, "is_polar": false, "nearest_neighbours_Å": {"Cu–Zn": 2.59, "Zn–Zn": 2.59, "Ti–Zn": 2.7}, "neighbours": {"Ti": "12 Zn (8 at 2.70 and 4 at 2.85 Å) [cuboctahedron]", "Cu": "12 Zn (8 at 2.59 and 4 at 2.85 Å) [cuboctahedron]", "Zn1": "8 Zn at 2.70 Å and 4 Ti at 2.85 Å [cuboctahedron]", "Zn2": "8 Zn at 2.59 Å and 4 Cu at 2.85 Å [cuboctahedron]", "Zn3": "2 Cu at 2.59 Å, 8 Zn (2 at 2.59, 2 at 2.70 and 4 at 2.85 Å) and 2 Ti at 2.70 Å"}, "shortest_distances_of_other_pairs_Å": {"Ti–Cu": 3.42}, "lowest_mixture_of_other_formulas": [{"formula": "TiCu2Zn20", "space_group": "Fd-3m", "share_of_atoms": 0.402, "formation_energy_eV_per_atom": -0.091, "structure_is_by_analogy": true}, {"formula": "TiZn2", "space_group": "P6_3/mmc", "share_of_atoms": 0.323, "formation_energy_eV_per_atom": -0.29, "structure_is_from": "the Materials Project"}, {"formula": "Cu17Zn35", "space_group": "P1", "share_of_atoms": 0.275, "formation_energy_eV_per_atom": -0.115, "structure_is_from": "the Materials Project"}], "energy_above_that_mixture_meV_per_atom": 33}, "notes_on_the_results": {"notes": ["DFT often gives a metal weak moments that the real one lacks, so this one's may not be real."]}, "run_times": {"relaxation_and_ground_state": ["The learned potential PET-MAD, first guess at the structure, which DFT may not use (8 atoms): 9 s on 4 vCPUs (Intel Xeon).", "r²SCAN single point, 11 runs: from 8 s (8 atoms, 294 k-points, light settings) to 29 s (16 atoms, 144 k-points, spin-polarised, light settings) on 4 vCPUs (AMD EPYC), summing to 3.0 min.", "r²SCAN single point, 2 runs (16 atoms, 144 k-points, spin-polarised, light settings): 13 to 14 s each on 16 vCPUs (AMD EPYC).", "r²SCAN relaxation (8 atoms, 384 k-points, spin-polarised, 5 steps): 13 s on 16 vCPUs (AMD EPYC).", "r²SCAN single point with band energies (8 atoms, 720 k-points, bands at 193 k-points, spin-polarised): 12 s on 16 vCPUs (AMD EPYC).", "Together these used 27 vCPU-minutes."]}}